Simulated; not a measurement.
{"formula": "Sc6Ru5Ir", "space_group": "Immm", "property": "orbital make-up of the electronic states", "method": {"name": "r²SCAN, with Löwdin's projections of the states", "program": "our DFT code", "known_error": "In our tests on 61 crystals, our DFT code and VASP agreed within 0.05 eV on a centre and 1 point on a share nine times in ten, but another choice of orbitals often changes a share by 10 to 60% of itself, and typically moves a centre by 0.1 eV, or by 0.3 for an early metal's d and 0.7 for a metal's p."}, "notes": ["Our DFT code projects the states on free atoms' orbitals, made orthogonal by Löwdin's method, and our own script averages over energy, so counts and shares are approximate.", "A shell's centre is the mean energy of the middle 80% of its filled states, over all its element's atoms, and its marks are the means around their 10% and 90% points. Its count includes its share of the bonds, so a formally empty shell has one too.", "Energies are from the Fermi level, and states are counted down to −12 eV, or −17 for Sc 3d. A shell may have gaps between its marks, so its centre is a mean and needn't be a level. Weight in a distant band can pull a mark far out, and the centre too.", "Densities of states are of both spins, and are converged to about 5%, except beside narrow peaks and in dips. Those at the Fermi level are averaged over about 0.1 eV, so beside a steep edge they take in its tail.", "The rest of the states lies in shells that aren't named, such as most elements' outer s, or in no orbital, as between the atoms. Most metals' empty p shells aren't projected on, so their neighbours' counts and shares take in part of that weight.", "The d shell of Sc is wide enough to take in part of the neighbours' states, so its weight in the filled states and at the Fermi level can be too high.", "These states are calculated without spin–orbit coupling, which would split Ir 5d."], "structure": {"cell": {"a": 4.519, "b": 6.388, "c": 13.554}, "sites": [["Sc", "4g", 0, 0.2475, 0], ["Sc", "8l", 0, 0.2513, 0.3325], ["Ru", "2b", 0, 0.5, 0.5], ["Ru", "4i", 0, 0, 0.1671], ["Ru", "4j", 0.5, 0, 0.3343], ["Ir", "2c", 0.5, 0.5, 0]], "relaxed_in": "r²SCAN", "starting_structure": "a calculated one from the Alexandria database"}, "values": {"filled_shells": {"Sc 3d": {"electrons_per_atom": 1.8, "centre_eV": -1.91, "lower_mark_eV": -3.4, "upper_mark_eV": -0.4}, "Ru 4d": {"electrons_per_atom": 7.6, "centre_eV": -1.65, "lower_mark_eV": -3.1, "upper_mark_eV": -0.5}, "Ir 5d": {"electrons_per_atom": 8.1, "centre_eV": -2.57, "lower_mark_eV": -3.6, "upper_mark_eV": -1.0}}, "states_at_the_fermi_level_per_eV_per_atom": 0.62, "mean_states_per_eV_per_atom_in_ranges_from_the_fermi_level": {"−1.5 to 0 eV": 1.44, "−0.3 to 0 eV": 0.89, "0 to 0.3 eV": 0.53, "0 to 1.5 eV": 0.29}, "shares_at_the_fermi_level_percent": {"Ru 4d": 40, "Sc 3d": 33, "Ir 5d": 4, "the rest": 23}, "states_at_the_fermi_level_per_eV_per_atom_of_its_element": {"Sc 3d": 0.41, "Ru 4d": 0.59, "Ir 5d": 0.28}}, "ground_state": {"method": "r²SCAN", "program": "our DFT code", "energy_above_hull_meV_per_atom": 0, "magnetic_order": "none"}, "notes_on_the_results": {"notes": ["Within 1.5 eV of the Fermi level the density of states, per eV and atom and averaged over about 0.1 eV, is highest (1.81) at −1.00 eV. Within 1.5 eV of the Fermi level it is lowest (0.12) at +1.15 eV."]}, "run_times": {"this_property": ["Our DFT code, r²SCAN single point with density of states (12 atoms, 8×8×8 k-mesh, 15×15×15 k-mesh for the density of states): 54 s on 16 vCPUs (AMD EPYC)."]}}